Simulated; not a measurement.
{"formula": "AuGaS2", "space_group": "Fdd2", "property": "Mössbauer parameters", "of": {"nucleus": "197Au"}, "method": {"name": "r²SCAN", "program": "dft", "known_error": "Those of linear gold(I) were 11 to 38% too small, and those of square-planar gold(III) up to 1.9 mm/s off, most of all where the measured one is near zero."}, "notes": ["Spin–orbit coupling is left out, which can move the gradients at and beside Au. In our tests it moved some heavy elements' by next to nothing, and Bi's in Bi₂Se₃ by over half.", "The remaining notes are on the crystal's structure and ground state.", "The gap in r²SCAN is typically 20 to 30% too narrow, by our tests."], "caution": "The crystal's structure or ground state is in some doubt; see the notes after the results.", "values": {"sites": {"Au": {"isomer_shift_mm_per_s": null, "quadrupole_splitting_mm_per_s": -4.72, "Vzz_1e21_V_per_m2": -44.3, "asymmetry": 0.14, "Vzz_axis": "along a"}}}, "structure": {"cell": {"a": 7.906, "b": 8.133, "c": 10.974}, "sites": [["Au", "8a", 0, 0, 0], ["Ga", "8a", 0, 0, 0.4089], ["S", "16b", 0.0335, 0.2607, 0.8029]], "relaxed_in": "r²SCAN", "starting_structure": "a guess, made by putting other elements into another crystal's structure, and relaxing or resizing it with learned potentials"}, "ground_state": {"method": "r²SCAN", "program": "dft", "energy_above_hull_meV_per_atom": 81, "magnetic_order": "none"}, "notes_on_the_results": {"notes": ["The parameters are for atoms at rest. Velocities are for the γ ray of 77.3 keV. The splitting has the sign of eQVzz, for the ground level's tabulated quadrupole moment Q of +547 mb (Stone, IAEA, INDC(NDS)-0833, 2021).", "At Au the isomer shift comes out as +0.68 mm/s.", "By Löwdin's projections in the DFT code, Au's d orbitals hold 9.71 electrons, and dxy + dx²−y² − (dxz + dyz)/2 − dz² is +0.18, with z along the axis of Vzz. These counts move charge from anions to cations, so they compare only between sites with like neighbours, and to about 0.03 electron. A positive imbalance makes Vzz more positive, but uneven p orbitals, which aren't counted, often outweigh it.", "The isomer shift is against a source in Pt, from the density at the nucleus by a straight line that is fitted to the measured shifts of 12 sites. It misses those by nearly a fifth of their range, so the shift isn't given as a value.", "The remaining notes are on the crystal's structure and ground state.", "Another structure of this formula, one built by analogy with a form of AgGaS₂, in space group Cc, lies 46 meV per atom below the crystal."]}, "run_times": {"this_property": ["r²SCAN single point with electric field gradients (8 atoms, 245 k-points): 16 s on 4 vCPUs (Intel Xeon).", "r²SCAN single point (8 atoms, 245 k-points): 22 s on 4 vCPUs (Intel Xeon).", "Together these used 2.5 vCPU-minutes."]}}